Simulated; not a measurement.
{"formula": "Li2SrSiTe4", "space_group": "I-42m", "property": "refractive index and optical absorption", "method": {"name": "r²SCAN+rVV10 by independent particles, moved to HSE06's gap, without excitons, local fields, phonons or spin–orbit coupling", "program": "dft", "known_error": "In our tests on 54 crystals with direct gaps over 1.2 eV, it missed the refractive index measured below the gap by 3% on average, while Abbe numbers were about a quarter too high, and absorption near the edge was often only half the measured."}, "notes": ["If p, d or f levels of Te form a band edge, spin–orbit coupling mixes them, which can brighten a weak or forbidden transition, though not one that parity forbids.", "The onsets share the error of HSE06's gap. In our tests on 150 semiconductors to which it gave 1 to 4 eV, HSE06 missed the measured gap by 0.3 eV on average, and was up to about 1 eV too narrow in ionic ones.", "Coordinates of k are in the reciprocal axes of the conventional cell.", "The remaining notes are on the crystal's structure and ground state.", "Without spin–orbit coupling, a narrow gap in r²SCAN+rVV10 of a compound of Sb, Te, Hg or Tl can be too wide as well as too narrow."], "caution": "Some of these results are doubtful; see the notes after them.", "values": {"refractive_index_at_long_wavelengths": 2.55, "electronic_permittivity": 6.48, "refractive_index_at_589_nm": 2.78, "refractive_index_at_589_nm_by_polarisation": {"across c": 2.81, "along c": 2.71}, "birefringence_at_long_wavelengths": 0.072, "birefringence_at_589_nm": 0.096, "abbe_number": null, "onset_of_direct_absorption_at_1_per_μm_eV": 2.62, "onset_above_band_gap_eV": 1.36, "onset_of_direct_absorption_at_10_per_μm_eV": 3.27, "direct_absorption_at_589_nm_per_μm": 0.27, "efficiency_of_an_ideal_solar_cell_0.5_μm_thick_by_direct_absorption_percent": 7.3}, "structure": {"cell": {"a": 7.452, "c": 8.541}, "sites": [["Li", "4d", 0, 0.5, 0.25], ["Sr", "2a", 0, 0, 0], ["Si", "2b", 0, 0, 0.5], ["Te", "8i", 0.1967, 0.1967, 0.3342]], "relaxed_in": "r²SCAN+rVV10", "starting_structure": "a calculated one, made by putting other elements into a structure from the Materials Project or the Crystallography Open Database and relaxing it with the learned potential PET-OMat"}, "ground_state": {"method": "r²SCAN+rVV10", "program": "dft", "energy_above_hull_meV_per_atom": 0, "magnetic_order": "none"}, "notes_on_the_results": {"notes": ["Every transition is moved up by 0.37 eV, which makes the least direct gap 1.26 eV, as in HSE06. That is also its band gap.", "The transition across r²SCAN+rVV10's least direct gap, at the zone-boundary point k = (0, 0, 1), is forbidden or nearly so: its Kane energy 2|p|²/m is under 0.01 eV. The first transition at that point whose mean Kane energy is 1 eV or more lies 2.37 eV higher.", "Direct absorption that is under 1 per μm, but can still matter in a thick piece, begins at the least direct gap of 1.26 eV.", "The polarisations' onsets lie close together: their spread, from where one reaches 1 per μm to where all do, is 0.03 eV.", "Up to 8 eV, the mean ε₂, smoothed by 0.1 eV, has a peak of 13 at 5.0 eV.", "Light of 589 nm lies above the direct gap, so the index there is the real part of a complex one, which we haven't tested and which can change fast with the wavelength. The mean index rises by 0.2048 from 656 to 486 nm, for an Abbe number of 8.7, which doesn't count, since the crystal absorbs at or near those wavelengths.", "Sunlight (AM1.5G) offers 37.3 mA/cm² above the band gap of 1.26 eV, of which a film 500 nm thick on a mirror, with no reflection at its front, absorbs 8.7. With only the radiative loss of a perfect absorber with that gap, a film's efficiency would be 7.3%."]}, "run_times": {"this_property": ["HSE06 single point (8 atoms, 4×4×4 k-mesh): 11 s on 16 vCPUs (Intel Xeon).", "r²SCAN+rVV10 single point with independent-particle optics (8 atoms, 128 k-points, 90 bands, k·p interpolation between the k-points): 64 s on 4 vCPUs (Intel Xeon).", "r²SCAN+rVV10 single point with independent-particle optics (8 atoms, 128 k-points, 1 k-point for the optics, 19 empty bands): 54 s on 4 vCPUs (Intel Xeon).", "Together these used 11 vCPU-minutes."]}}